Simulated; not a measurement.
{"formula": "TlP4N7", "space_group": "Pmn2_1", "property": "band gap", "method": {"name": "HSE06, without phonons or spin–orbit coupling, but for the values that name the coupling", "program": "dft", "known_error": "In our tests on crystals other than halides to which it gave 4 to 6 eV, HSE06 missed 14 measured band gaps by 0.4 eV on average, nearly always too narrow, and 28 edges of absorption by as much, either way."}, "notes": ["HSE06's band edges were sought on its k-mesh, at points where the ground state's bands lie at or near their edges, and where its own levels pointed to a narrower gap. So a place that symmetry doesn't fix is usually taken from those bands, and is only rough.", "The change that spin–orbit coupling makes to the gap is from HSE06 made self-consistent with it.", "Coordinates of k are in the reciprocal axes of the conventional cell."], "caution": "The crystal's structure or ground state is in some doubt; see the notes after the results.", "values": {"band_gap_eV": 4.68, "gap_type": "indirect", "valence_top_at": "near k = (0, 0.29, 0.11)", "conduction_bottom_at": "zone-boundary point k = (0, 0.5, 0)", "least_direct_gap_eV": 4.75, "least_direct_gap_at": "zone-boundary point k = (0, 0.5, 0)", "band_gap_with_spin_orbit_eV": 4.54, "least_direct_gap_with_spin_orbit_eV": 4.62}, "structure": {"cell": {"a": 12.23, "b": 4.989, "c": 4.68}, "sites": [["Tl", "2a", 0, 0.2058, 0], ["P", "4b", 0.1191, 0.6738, 0.4984], ["P", "4b", 0.2474, 0.8217, 0.0249], ["N", "2a", 0, 0.7444, 0.6096], ["N", "4b", 0.1346, 0.7526, 0.17], ["N", "4b", 0.1514, 0.3702, 0.5687], ["N", "4b", 0.2136, 0.8795, 0.6729]], "relaxed_in": "r²SCAN", "starting_structure": "a calculated one from the Alexandria database"}, "ground_state": {"method": "r²SCAN", "program": "dft", "energy_above_hull_meV_per_atom": 7, "band_gap_eV": 4.04, "band_gap_with_spin_orbit_eV": 3.9, "magnetic_order": "none"}, "notes_on_the_results": {"notes": ["The remaining notes are on the crystal's structure and ground state.", "The crystal lies 7 meV per atom above another structure of this formula, one built by analogy with a form of KP₄N₇, in space group Pnma."]}, "run_times": {"this_property": ["HSE06 single point with band energies, 2 runs (24 atoms, 18 k-points): 14 s (bands at 3 k-points) and 29 s (bands at 10 k-points) on 16 vCPUs (AMD EPYC).", "HSE06+SOC single point with band energies (24 atoms, 18 k-points, bands at 3 k-points): 80 s on 16 vCPUs (AMD EPYC).", "Together these used 33 vCPU-minutes."]}}